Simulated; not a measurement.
{"material": "amorphous Be₀.₉Ge₀.₁O₁.₁ on 4H-SiC", "family": "amorphous insulators on GaN and silicon carbide", "design": {"channel": "4H-SiC", "host": "Be", "guest": "Ge", "share": 0.1, "nitrogen": 0}, "what": "one periodic stack of amorphous Be₀.₉Ge₀.₁O₁.₁ and 4H-SiC(0001), with two interfaces", "formula": "Be58C120Ge6H24O82Si120", "method": "Quenched from the melt with the learned potential PET-MAD, and partly relaxed in r²SCAN with the channel's inner planes held. The barriers use this stack's line-up, HSE06 edges for the channel, and dielectric-dependent PBE0 edges for the vibrating glass. The channel is two mirrored halves, whose backs are capped with hydrogen and face each other across a gap.", "check_against_measurements": {"summary": "Barriers for holes were compared with 18 photoemission values from three groups, mostly of simple oxides on GaN. A change of insulator within one group's values was 0.63 eV off, against 1.03 eV for predicting no change, but among the metal oxides alone it was hardly better than predicting no change. Barriers for electrons failed the same check (1.6 eV off, no better than no change), and oxynitrides, the interface's own dipole and the other properties are unchecked.", "properties": {"barrier for holes": {"bar": "missed, with an error in a change of 0.63 eV, where 0.5 was allowed and predicting no change gives 1.03", "least_change_taken_as_resolved": "0.65 eV"}}, "failed": {"barrier for electrons": "an error in a change of 1.63 eV, against a bar of 0.50 and 1.60 for predicting no change"}}, "known_limit": "Against 12 measured cases on GaN and SiC, ten of this method's conduction edges were within about 0.8 eV, as often high as low. MgO's was about 3 eV too low, and that of an oxide of Al and Ti 1.5 eV too high. So a change in the barrier for electrons between insulators was no better than predicting none.", "caveats": ["By our own rule, a cell is partly crystallised if its cations' strongest Bragg peak is over half a perfect crystal's. Glassy ones have 0.15 to 0.4 of it, and some lie between.", "The hybrid's gaps of these glasses can miss those of real films by about 2 eV either way. Silica's is 9.9 eV against a measured 8.9 (Afanas'ev and Stesmans, 2000), and MgO's barriers on GaN are 2.3 eV for holes and 0.1 for electrons, against a measured 1.2 and 2.8 (Supardan and colleagues, 2019)."], "quench_ps": 14.7, "partly_crystallised": false, "strongest_bragg_peak_of_the_cations": 0.22, "barriers_ev": {"electrons": 1.571, "holes": 2.688}, "r2scan_gap_at_one_k_point_ev": 2.771, "largest_force_left_ev_angstrom": 0.059, "structure_from_learned_potential": {"lattice_angstrom": [[9.228, 5.328, 0.0], [-9.228, 5.328, 0.0], [0.0, 0.0, 44.684]], "sites_fractional": [["Si", 0.9985, 0.5002, 0.6136], ["Si", 0.166, 0.8355, 0.6122], ["Si", 0.9984, 0.007, 0.6141], ["Si", 0.1661, 0.3415, 0.6126], ["Si", 0.339, 0.6706, 0.614], ["Si", 0.3317, 0.1662, 0.6131], ["Si", 0.496, 0.4984, 0.6129], ["Si", 0.6714, 0.8395, 0.6122], ["Si", 0.4942, 0.9965, 0.6143], ["Si", 0.665, 0.3419, 0.6146], ["Si", 0.8354, 0.6729, 0.6137], ["Si", 0.8364, 0.1734, 0.611], ["C", 0.1692, 0.6692, 0.6004], ["C", 0.3325, 0.0008, 0.5987], ["C", 0.1662, 0.171, 0.6004], ["C", 0.3346, 0.5045, 0.5986], ["C", 0.5029, 0.8369, 0.5994], ["C", 0.4964, 0.3335, 0.5988], ["C", 0.6661, 0.6678, 0.6003], ["C", 0.8347, 0.0043, 0.598], ["C", 0.6632, 0.1692, 0.6014], ["C", 0.8342, 0.506, 0.5997], ["C", 0.0003, 0.8392, 0.5995], ["C", 0.0006, 0.3377, 0.5973], ["Si", 0.1672, 0.6667, 0.5574], ["Si", 0.3335, 0.0002, 0.5567], ["Si", 0.1663, 0.1673, 0.5573], ["Si", 0.3334, 0.5008, 0.5567], ["Si", 0.5003, 0.834, 0.557], ["Si", 0.4992, 0.3332, 0.5569], ["Si", 0.6665, 0.6664, 0.5572], ["Si", 0.8339, 0.0007, 0.5564], ["Si", 0.6654, 0.1671, 0.5577], ["Si", 0.8334, 0.5011, 0.5574], ["Si", 0.9999, 0.8344, 0.557], ["Si", 0.0003, 0.3342, 0.5562], ["C", 0.1667, 0.5, 0.543], ["C", 0.3333, 0.8333, 0.543], ["C", 0.1667, 1.0, 0.543], ["C", 0.3333, 0.3333, 0.543], ["C", 0.5, 0.6667, 0.543], ["C", 0.5, 0.1667, 0.543], ["C", 0.6667, 0.5, 0.543], ["C", 0.8333, 0.8333, 0.543], ["C", 0.6667, 1.0, 0.543], ["C", 0.8333, 0.3333, 0.543], ["C", 0.0, 0.6667, 0.543], ["C", 0.0, 0.1667, 0.543], ["Si", 0.1667, 0.5, 0.5006], ["Si", 0.3333, 0.8333, 0.5006], ["Si", 0.1667, 1.0, 0.5006], ["Si", 0.3333, 0.3333, 0.5006], ["Si", 0.5, 0.6667, 0.5006], ["Si", 0.5, 0.1667, 0.5006], ["Si", 0.6667, 0.5, 0.5006], ["Si", 0.8333, 0.8333, 0.5006], ["Si", 0.6667, 1.0, 0.5006], ["Si", 0.8333, 0.3333, 0.5006], ["Si", 0.0, 0.6667, 0.5006], ["Si", 0.0, 0.1667, 0.5006], ["C", 0.1667, 0.6667, 0.4865], ["C", 0.3333, 0.0, 0.4865], ["C", 0.1667, 0.1667, 0.4865], ["C", 0.3333, 0.5, 0.4865], ["C", 0.5, 0.8333, 0.4865], ["C", 0.5, 0.3333, 0.4865], ["C", 0.6667, 0.6667, 0.4865], ["C", 0.8333, 0.0, 0.4865], ["C", 0.6667, 0.1667, 0.4865], ["C", 0.8333, 0.5, 0.4865], ["C", 0.0, 0.8333, 0.4865], ["C", 0.0, 0.3333, 0.4865], ["Si", 0.1667, 0.6667, 0.4442], ["Si", 0.3333, 0.0, 0.4442], ["Si", 0.1667, 0.1667, 0.4442], ["Si", 0.3333, 0.5, 0.4442], ["Si", 0.5, 0.8333, 0.4442], ["Si", 0.5, 0.3333, 0.4442], ["Si", 0.6667, 0.6667, 0.4442], ["Si", 0.8333, 0.0, 0.4442], ["Si", 0.6667, 0.1667, 0.4442], ["Si", 0.8333, 0.5, 0.4442], ["Si", 0.0, 0.8333, 0.4442], ["Si", 0.0, 0.3333, 0.4442], ["C", 1.0, 0.5, 0.4303], ["C", 0.1667, 0.8333, 0.4303], ["C", 0.0, 0.0, 0.4303], ["C", 0.1667, 0.3333, 0.4303], ["C", 0.3333, 0.6667, 0.4303], ["C", 0.3333, 0.1667, 0.4303], ["C", 0.5, 0.5, 0.4303], ["C", 0.6667, 0.8333, 0.4303], ["C", 0.5, 1.0, 0.4303], ["C", 0.6667, 0.3333, 0.4303], ["C", 0.8333, 0.6667, 0.4303], ["C", 0.8333, 0.1667, 0.4303], ["Si", 1.0, 0.5, 0.3879], ["Si", 0.1667, 0.8333, 0.3879], ["Si", 0.0, 0.0, 0.3879], ["Si", 0.1667, 0.3333, 0.3879], ["Si", 0.3333, 0.6667, 0.3879], ["Si", 0.3333, 0.1667, 0.3879], ["Si", 0.5, 0.5, 0.3879], ["Si", 0.6667, 0.8333, 0.3879], ["Si", 0.5, 1.0, 0.3879], ["Si", 0.6667, 0.3333, 0.3879], ["Si", 0.8333, 0.6667, 0.3879], ["Si", 0.8333, 0.1667, 0.3879], ["C", 0.1667, 0.6667, 0.3738], ["C", 0.3333, 0.0, 0.3738], ["C", 0.1667, 0.1667, 0.3738], ["C", 0.3333, 0.5, 0.3738], ["C", 0.5, 0.8333, 0.3738], ["C", 0.5, 0.3333, 0.3738], ["C", 0.6667, 0.6667, 0.3738], ["C", 0.8333, 0.0, 0.3738], ["C", 0.6667, 0.1667, 0.3738], ["C", 0.8333, 0.5, 0.3738], ["C", 0.0, 0.8333, 0.3738], ["C", 0.0, 0.3333, 0.3738], ["H", 0.1667, 0.6667, 0.3498], ["H", 0.3333, 0.0, 0.3498], ["H", 0.1667, 0.1667, 0.3498], ["H", 0.3333, 0.5, 0.3498], ["H", 0.5, 0.8333, 0.3498], ["H", 0.5, 0.3333, 0.3498], ["H", 0.6667, 0.6667, 0.3498], ["H", 0.8333, 0.0, 0.3498], ["H", 0.6667, 0.1667, 0.3498], ["H", 0.8333, 0.5, 0.3498], ["H", 0.0, 0.8333, 0.3498], ["H", 0.0, 0.3333, 0.3498], ["Si", 0.011, 0.5025, 0.0022], ["Si", 0.1683, 0.8326, 0.0015], ["Si", 0.9987, 0.002, 0.0001], ["Si", 0.1667, 0.3295, 0.0019], ["Si", 0.3373, 0.671, 0.0005], ["Si", 0.3271, 0.1612, 0.0005], ["Si", 0.5006, 0.5023, 0.9996], ["Si", 0.6739, 0.8406, 0.9985], ["Si", 0.4968, 0.0035, 0.9983], ["Si", 0.6665, 0.3334, 0.999], ["Si", 0.8332, 0.6606, 0.9977], ["Si", 0.8399, 0.1806, 0.9985], ["C", 0.1718, 0.6708, 0.0161], ["C", 0.3335, 0.0003, 0.0149], ["C", 0.1658, 0.1641, 0.0154], ["C", 0.3346, 0.5013, 0.0135], ["C", 0.5049, 0.8388, 0.0126], ["C", 0.4984, 0.3325, 0.0129], ["C", 0.6698, 0.6688, 0.0128], ["C", 0.8362, 0.0082, 0.0134], ["C", 0.6666, 0.1675, 0.0124], ["C", 0.8365, 0.4985, 0.0133], ["C", 0.9977, 0.8318, 0.0124], ["C", 0.0042, 0.3351, 0.0159], ["Si", 0.1677, 0.6674, 0.0573], ["Si", 0.3337, 0.0001, 0.0567], ["Si", 0.1663, 0.1658, 0.057], ["Si", 0.3337, 0.5004, 0.0562], ["Si", 0.5011, 0.8348, 0.0557], ["Si", 0.4997, 0.3331, 0.0559], ["Si", 0.6676, 0.6672, 0.0556], ["Si", 0.8338, 0.002, 0.0559], ["Si", 0.6666, 0.1666, 0.0556], ["Si", 0.8336, 0.4998, 0.056], ["Si", 0.9988, 0.8326, 0.0558], ["Si", 0.0002, 0.333, 0.0571], ["C", 0.1667, 0.5, 0.0703], ["C", 0.3333, 0.8333, 0.0703], ["C", 0.1667, 1.0, 0.0703], ["C", 0.3333, 0.3333, 0.0703], ["C", 0.5, 0.6667, 0.0703], ["C", 0.5, 0.1667, 0.0703], ["C", 0.6667, 0.5, 0.0703], ["C", 0.8333, 0.8333, 0.0703], ["C", 0.6667, 1.0, 0.0703], ["C", 0.8333, 0.3333, 0.0703], ["C", 0.0, 0.6667, 0.0703], ["C", 0.0, 0.1667, 0.0703], ["Si", 0.1667, 0.5, 0.1127], ["Si", 0.3333, 0.8333, 0.1127], ["Si", 0.1667, 1.0, 0.1127], ["Si", 0.3333, 0.3333, 0.1127], ["Si", 0.5, 0.6667, 0.1127], ["Si", 0.5, 0.1667, 0.1127], ["Si", 0.6667, 0.5, 0.1127], ["Si", 0.8333, 0.8333, 0.1127], ["Si", 0.6667, 1.0, 0.1127], ["Si", 0.8333, 0.3333, 0.1127], ["Si", 0.0, 0.6667, 0.1127], ["Si", 0.0, 0.1667, 0.1127], ["C", 0.1667, 0.6667, 0.1268], ["C", 0.3333, 0.0, 0.1268], ["C", 0.1667, 0.1667, 0.1268], ["C", 0.3333, 0.5, 0.1268], ["C", 0.5, 0.8333, 0.1268], ["C", 0.5, 0.3333, 0.1268], ["C", 0.6667, 0.6667, 0.1268], ["C", 0.8333, 0.0, 0.1268], ["C", 0.6667, 0.1667, 0.1268], ["C", 0.8333, 0.5, 0.1268], ["C", 0.0, 0.8333, 0.1268], ["C", 0.0, 0.3333, 0.1268], ["Si", 0.1667, 0.6667, 0.1691], ["Si", 0.3333, 0.0, 0.1691], ["Si", 0.1667, 0.1667, 0.1691], ["Si", 0.3333, 0.5, 0.1691], ["Si", 0.5, 0.8333, 0.1691], ["Si", 0.5, 0.3333, 0.1691], ["Si", 0.6667, 0.6667, 0.1691], ["Si", 0.8333, 0.0, 0.1691], ["Si", 0.6667, 0.1667, 0.1691], ["Si", 0.8333, 0.5, 0.1691], ["Si", 0.0, 0.8333, 0.1691], ["Si", 0.0, 0.3333, 0.1691], ["C", 1.0, 0.5, 0.183], ["C", 0.1667, 0.8333, 0.183], ["C", 0.0, 0.0, 0.183], ["C", 0.1667, 0.3333, 0.183], ["C", 0.3333, 0.6667, 0.183], ["C", 0.3333, 0.1667, 0.183], ["C", 0.5, 0.5, 0.183], ["C", 0.6667, 0.8333, 0.183], ["C", 0.5, 1.0, 0.183], ["C", 0.6667, 0.3333, 0.183], ["C", 0.8333, 0.6667, 0.183], ["C", 0.8333, 0.1667, 0.183], ["Si", 1.0, 0.5, 0.2254], ["Si", 0.1667, 0.8333, 0.2254], ["Si", 0.0, 0.0, 0.2254], ["Si", 0.1667, 0.3333, 0.2254], ["Si", 0.3333, 0.6667, 0.2254], ["Si", 0.3333, 0.1667, 0.2254], ["Si", 0.5, 0.5, 0.2254], ["Si", 0.6667, 0.8333, 0.2254], ["Si", 0.5, 1.0, 0.2254], ["Si", 0.6667, 0.3333, 0.2254], ["Si", 0.8333, 0.6667, 0.2254], ["Si", 0.8333, 0.1667, 0.2254], ["C", 0.1667, 0.6667, 0.2395], ["C", 0.3333, 0.0, 0.2395], ["C", 0.1667, 0.1667, 0.2395], ["C", 0.3333, 0.5, 0.2395], ["C", 0.5, 0.8333, 0.2395], ["C", 0.5, 0.3333, 0.2395], ["C", 0.6667, 0.6667, 0.2395], ["C", 0.8333, 0.0, 0.2395], ["C", 0.6667, 0.1667, 0.2395], ["C", 0.8333, 0.5, 0.2395], ["C", 0.0, 0.8333, 0.2395], ["C", 0.0, 0.3333, 0.2395], ["H", 0.1667, 0.6667, 0.2635], ["H", 0.3333, 0.0, 0.2635], ["H", 0.1667, 0.1667, 0.2635], ["H", 0.3333, 0.5, 0.2635], ["H", 0.5, 0.8333, 0.2635], ["H", 0.5, 0.3333, 0.2635], ["H", 0.6667, 0.6667, 0.2635], ["H", 0.8333, 0.0, 0.2635], ["H", 0.6667, 0.1667, 0.2635], ["H", 0.8333, 0.5, 0.2635], ["H", 0.0, 0.8333, 0.2635], ["H", 0.0, 0.3333, 0.2635], ["O", 0.1709, 0.1762, 0.8198], ["O", 0.6831, 0.1496, 0.8541], ["O", 0.5031, 0.8437, 0.7036], ["O", 0.1813, 0.8251, 0.9648], ["Ge", 0.7832, 0.2268, 0.8211], ["O", 0.5118, 0.5015, 0.9629], ["O", 0.8606, 0.1795, 0.6471], ["O", 0.0561, 0.5123, 0.9669], ["O", 0.4569, 0.8724, 0.9146], ["O", 0.4797, 0.3105, 0.6951], ["O", 0.6524, 0.3655, 0.6496], ["Be", 0.3349, 0.5076, 0.6637], ["Be", 0.9666, 0.7715, 0.7641], ["O", 0.9865, 0.6832, 0.7888], ["Ge", 0.486, 0.5262, 0.802], ["Be", 0.4392, 0.2939, 0.7595], ["O", 0.9723, 0.6977, 0.8422], ["Be", 0.4491, 0.8205, 0.6711], ["O", 0.0438, 0.4646, 0.7799], ["Be", 0.1559, 0.6415, 0.8563], ["O", 0.6772, 0.1603, 0.9172], ["O", 0.1771, 0.1813, 0.9156], ["O", 0.0441, 0.9344, 0.8761], ["Be", 0.755, 0.1744, 0.8873], ["Be", 0.2901, 0.8261, 0.9013], ["Be", 0.7391, 0.845, 0.8107], ["Be", 0.8236, 0.1864, 0.7095], ["Be", 0.5435, 0.2277, 0.7119], ["Be", 0.9158, 0.5819, 0.8688], ["Be", 0.6407, 0.4722, 0.9499], ["O", 0.9435, 0.2134, 0.8245], ["O", 0.8733, 0.8456, 0.8228], ["Be", 0.0442, 0.5003, 0.9071], ["Be", 0.7183, 0.5353, 0.8925], ["O", 0.2859, 0.1258, 0.9642], ["O", 0.3125, 0.483, 0.6972], ["Be", 0.0388, 0.3553, 0.9512], ["Be", 0.2303, 0.0788, 0.8305], ["O", 0.6979, 0.8572, 0.9625], ["O", 0.2482, 0.7895, 0.728], ["Be", 0.711, 0.5364, 0.771], ["Be", 0.5464, 0.3955, 0.6666], ["O", 0.3667, 0.6722, 0.6509], ["O", 0.6469, 0.1577, 0.7917], ["O", 0.714, 0.7569, 0.6998], ["O", 0.4876, 0.9203, 0.8256], ["O", 0.1018, 0.9293, 0.7524], ["Be", 0.8007, 0.9815, 0.8884], ["O", 0.168, 0.1717, 0.6962], ["Be", 0.1415, 0.3006, 0.9008], ["O", 0.7229, 0.972, 0.7957], ["Be", 0.8292, 0.0344, 0.7657], ["O", 0.6908, 0.2225, 0.7135], ["Be", 0.7439, 0.7575, 0.6678], ["Be", 0.8232, 0.0307, 0.6632], ["Be", 0.9222, 0.504, 0.7863], ["O", 0.1696, 0.3696, 0.6487], ["O", 0.8392, 0.8995, 0.9117], ["Be", 0.3634, 0.6998, 0.9296], ["O", 0.4516, 0.9579, 0.651], ["O", 0.204, 0.6726, 0.8196], ["Be", 0.0525, 0.0256, 0.6824], ["O", 0.9967, 0.0111, 0.9626], ["Be", 0.0176, 0.8667, 0.8426], ["Be", 0.559, 0.9749, 0.7938], ["Be", 0.7325, 0.4606, 0.8315], ["O", 0.4876, 0.8767, 0.7645], ["O", 0.7242, 0.8857, 0.7452], ["Be", 0.6055, 0.8331, 0.7713], ["Be", 0.0028, 0.3401, 0.7583], ["Be", 0.3254, 0.1872, 0.6861], ["O", 0.2797, 0.7898, 0.8673], ["Be", 0.7565, 0.7658, 0.7325], ["Ge", 0.1875, 0.9056, 0.7204], ["O", 0.3254, 0.1392, 0.6496], ["O", 0.6451, 0.897, 0.8737], ["Be", 0.415, 0.8379, 0.7326], ["Be", 0.9197, 0.8291, 0.8978], ["Be", 0.8629, 0.6942, 0.8158], ["Be", 0.8422, 0.9227, 0.9458], ["O", 0.3053, 0.4946, 0.7879], ["O", 0.9896, 0.4786, 0.6491], ["Be", 0.8823, 0.5929, 0.9315], ["Be", 0.772, 0.3, 0.9397], ["O", 0.3317, 0.6801, 0.9643], ["Be", 0.2507, 0.3605, 0.7664], ["Be", 0.1771, 0.6708, 0.9538], ["Ge", 0.1545, 0.3305, 0.7054], ["Be", 0.1004, 0.7521, 0.8153], ["O", 0.8808, 0.4525, 0.9239], ["O", 0.8194, 0.6317, 0.9607], ["O", 0.8503, 0.7064, 0.6512], ["O", 0.1971, 0.6721, 0.9192], ["Be", 0.0106, 0.7895, 0.6653], ["Be", 0.672, 0.8868, 0.7096], ["Be", 0.3358, 0.8177, 0.8352], ["Be", 0.3235, 0.9917, 0.6624], ["O", 0.9896, 0.0808, 0.7753], ["Be", 0.5354, 0.7996, 0.8981], ["O", 0.1667, 0.9213, 0.8223], ["Be", 0.1288, 0.0836, 0.7644], ["O", 0.1618, 0.8452, 0.6495], ["O", 0.7956, 0.0373, 0.6964], ["Be", 0.1555, 0.1591, 0.9512], ["O", 0.7423, 0.4751, 0.8647], ["O", 0.9853, 0.3114, 0.6958], ["O", 0.6643, 0.3417, 0.962], ["O", 0.511, 0.2105, 0.7473], ["O", 0.9796, 0.0108, 0.6514], ["O", 0.3269, 0.0391, 0.6974], ["O", 0.8837, 0.6708, 0.9009], ["O", 0.149, 0.3007, 0.9656], ["O", 0.3129, 0.1597, 0.8606], ["Be", 0.5174, 0.5592, 0.9289], ["Be", 0.5465, 0.0237, 0.9305], ["Be", 0.0263, 0.1431, 0.807], ["O", 0.7871, 0.4366, 0.7625], ["O", 0.0831, 0.3823, 0.9179], ["O", 0.8099, 0.6916, 0.7534], ["Ge", 0.6966, 0.2498, 0.7542], ["O", 0.5312, 0.4558, 0.7689], ["O", 0.4791, 0.4864, 0.6501], ["O", 0.8369, 0.4089, 0.818], ["O", 0.2764, 0.2291, 0.7625], ["O", 0.464, 0.6496, 0.9135], ["Be", 0.0023, 0.2331, 0.8586], ["O", 0.1621, 0.3119, 0.8666], ["Be", 0.5946, 0.9766, 0.8516], ["O", 0.8633, 0.234, 0.9628], ["O", 0.2761, 0.973, 0.9139], ["Be", 0.2995, 0.9873, 0.9503], ["O", 0.6103, 0.4974, 0.9168], ["O", 0.4284, 0.4261, 0.8341], ["Be", 0.2746, 0.2979, 0.845], ["O", 0.8856, 0.1469, 0.8827], ["O", 0.7134, 0.5572, 0.8083], ["O", 0.1331, 0.3404, 0.7441], ["Ge", 0.213, 0.0685, 0.892], ["Be", 0.9898, 0.3424, 0.6612], ["O", 0.8474, 0.2023, 0.7513], ["O", 0.5893, 0.7162, 0.7977], ["O", 0.6966, 0.8581, 0.649], ["O", 0.4704, 0.0172, 0.9618], ["O", 0.0271, 0.5262, 0.8728], ["Be", 0.1932, 0.5514, 0.7956], ["O", 0.0398, 0.8774, 0.6948]]}, "structure_after_r2scan": {"lattice_angstrom": [[9.228, 5.328, 0.0], [-9.228, 5.328, 0.0], [0.0, 0.0, 44.684]], "sites_fractional": [["Si", 0.9967, 0.4966, 0.6139], ["Si", 0.1644, 0.8321, 0.612], ["Si", 0.9975, 0.0035, 0.6139], ["Si", 0.1651, 0.3382, 0.6128], ["Si", 0.3373, 0.6673, 0.614], ["Si", 0.3308, 0.1632, 0.6132], ["Si", 0.4948, 0.4952, 0.6131], ["Si", 0.6696, 0.8364, 0.6121], ["Si", 0.4932, 0.9938, 0.6142], ["Si", 0.6642, 0.3391, 0.6147], ["Si", 0.8339, 0.6693, 0.6133], ["Si", 0.8348, 0.1698, 0.6113], ["C", 0.1675, 0.6659, 0.6005], ["C", 0.3314, 0.9981, 0.5987], ["C", 0.1655, 0.1684, 0.6005], ["C", 0.3334, 0.5015, 0.5987], ["C", 0.5015, 0.834, 0.5994], ["C", 0.4957, 0.3309, 0.5989], ["C", 0.6646, 0.6651, 0.6002], ["C", 0.8335, 0.0015, 0.5981], ["C", 0.6625, 0.1667, 0.6015], ["C", 0.8332, 0.5029, 0.5997], ["C", 0.9992, 0.8362, 0.5994], ["C", 0.9993, 0.3345, 0.5975], ["Si", 0.1669, 0.666, 0.5575], ["Si", 0.3333, 0.9997, 0.5567], ["Si", 0.1662, 0.1669, 0.5574], ["Si", 0.3333, 0.5003, 0.5568], ["Si", 0.5002, 0.8336, 0.557], ["Si", 0.499, 0.3327, 0.557], ["Si", 0.6661, 0.6658, 0.5572], ["Si", 0.8338, 0.0003, 0.5564], ["Si", 0.6652, 0.1666, 0.5578], ["Si", 0.8333, 0.5006, 0.5574], ["Si", 0.9998, 0.834, 0.5569], ["Si", 0.0001, 0.3337, 0.5564], ["C", 0.1667, 0.5, 0.543], ["C", 0.3333, 0.8333, 0.543], ["C", 0.1667, 1.0, 0.543], ["C", 0.3333, 0.3333, 0.543], ["C", 0.5, 0.6667, 0.543], ["C", 0.5, 0.1667, 0.543], ["C", 0.6667, 0.5, 0.543], ["C", 0.8333, 0.8333, 0.543], ["C", 0.6667, 1.0, 0.543], ["C", 0.8333, 0.3333, 0.543], ["C", 0.0, 0.6667, 0.543], ["C", 0.0, 0.1667, 0.543], ["Si", 0.1667, 0.5, 0.5006], ["Si", 0.3333, 0.8333, 0.5006], ["Si", 0.1667, 1.0, 0.5006], ["Si", 0.3333, 0.3333, 0.5006], ["Si", 0.5, 0.6667, 0.5006], ["Si", 0.5, 0.1667, 0.5006], ["Si", 0.6667, 0.5, 0.5006], ["Si", 0.8333, 0.8333, 0.5006], ["Si", 0.6667, 1.0, 0.5006], ["Si", 0.8333, 0.3333, 0.5006], ["Si", 0.0, 0.6667, 0.5006], ["Si", 0.0, 0.1667, 0.5006], ["C", 0.1667, 0.6667, 0.4865], ["C", 0.3333, 0.0, 0.4865], ["C", 0.1667, 0.1667, 0.4865], ["C", 0.3333, 0.5, 0.4865], ["C", 0.5, 0.8333, 0.4865], ["C", 0.5, 0.3333, 0.4865], ["C", 0.6667, 0.6667, 0.4865], ["C", 0.8333, 0.0, 0.4865], ["C", 0.6667, 0.1667, 0.4865], ["C", 0.8333, 0.5, 0.4865], ["C", 0.0, 0.8333, 0.4865], ["C", 0.0, 0.3333, 0.4865], ["Si", 0.1667, 0.6667, 0.4442], ["Si", 0.3333, 0.0, 0.4442], ["Si", 0.1667, 0.1667, 0.4442], ["Si", 0.3333, 0.5, 0.4442], ["Si", 0.5, 0.8333, 0.4442], ["Si", 0.5, 0.3333, 0.4442], ["Si", 0.6667, 0.6667, 0.4442], ["Si", 0.8333, 0.0, 0.4442], ["Si", 0.6667, 0.1667, 0.4442], ["Si", 0.8333, 0.5, 0.4442], ["Si", 0.0, 0.8333, 0.4442], ["Si", 0.0, 0.3333, 0.4442], ["C", 1.0, 0.5, 0.4303], ["C", 0.1667, 0.8333, 0.4303], ["C", 0.0, 0.0, 0.4303], ["C", 0.1667, 0.3333, 0.4303], ["C", 0.3333, 0.6667, 0.4303], ["C", 0.3333, 0.1667, 0.4303], ["C", 0.5, 0.5, 0.4303], ["C", 0.6667, 0.8333, 0.4303], ["C", 0.5, 1.0, 0.4303], ["C", 0.6667, 0.3333, 0.4303], ["C", 0.8333, 0.6667, 0.4303], ["C", 0.8333, 0.1667, 0.4303], ["Si", 1.0, 0.5, 0.3879], ["Si", 0.1667, 0.8333, 0.3879], ["Si", 0.0, 0.0, 0.3879], ["Si", 0.1667, 0.3333, 0.3879], ["Si", 0.3333, 0.6667, 0.3879], ["Si", 0.3333, 0.1667, 0.3879], ["Si", 0.5, 0.5, 0.3879], ["Si", 0.6667, 0.8333, 0.3879], ["Si", 0.5, 1.0, 0.3879], ["Si", 0.6667, 0.3333, 0.3879], ["Si", 0.8333, 0.6667, 0.3879], ["Si", 0.8333, 0.1667, 0.3879], ["C", 0.1667, 0.6667, 0.3738], ["C", 0.3333, 0.0, 0.3738], ["C", 0.1667, 0.1667, 0.3738], ["C", 0.3333, 0.5, 0.3738], ["C", 0.5, 0.8333, 0.3738], ["C", 0.5, 0.3333, 0.3738], ["C", 0.6667, 0.6667, 0.3738], ["C", 0.8333, 0.0, 0.3738], ["C", 0.6667, 0.1667, 0.3738], ["C", 0.8333, 0.5, 0.3738], ["C", 0.0, 0.8333, 0.3738], ["C", 0.0, 0.3333, 0.3738], ["H", 0.1667, 0.6667, 0.3498], ["H", 0.3333, 0.0, 0.3498], ["H", 0.1667, 0.1667, 0.3498], ["H", 0.3333, 0.5, 0.3498], ["H", 0.5, 0.8333, 0.3498], ["H", 0.5, 0.3333, 0.3498], ["H", 0.6667, 0.6667, 0.3498], ["H", 0.8333, 0.0, 0.3498], ["H", 0.6667, 0.1667, 0.3498], ["H", 0.8333, 0.5, 0.3498], ["H", 0.0, 0.8333, 0.3498], ["H", 0.0, 0.3333, 0.3498], ["Si", 0.0089, 0.4995, 0.0021], ["Si", 0.1666, 0.83, 0.0018], ["Si", 0.997, 0.9986, 0.0004], ["Si", 0.1652, 0.3269, 0.0019], ["Si", 0.336, 0.6681, 0.0007], ["Si", 0.3256, 0.1583, 0.0007], ["Si", 0.4994, 0.4984, 0.9996], ["Si", 0.6718, 0.8376, 0.9987], ["Si", 0.4954, 0.0004, 0.9986], ["Si", 0.665, 0.3306, 0.9994], ["Si", 0.8354, 0.6613, 0.9974], ["Si", 0.8378, 0.177, 0.9989], ["C", 0.17, 0.6679, 0.0161], ["C", 0.3325, 0.998, 0.015], ["C", 0.1648, 0.1621, 0.0155], ["C", 0.3337, 0.4987, 0.0134], ["C", 0.5033, 0.8361, 0.0128], ["C", 0.497, 0.3298, 0.0131], ["C", 0.6686, 0.666, 0.0123], ["C", 0.8345, 0.0053, 0.0135], ["C", 0.665, 0.1649, 0.0127], ["C", 0.8351, 0.4965, 0.0131], ["C", 0.9979, 0.8308, 0.0131], ["C", 0.0027, 0.3324, 0.016], ["Si", 0.1674, 0.667, 0.0572], ["Si", 0.3334, 0.9997, 0.0567], ["Si", 0.166, 0.1654, 0.057], ["Si", 0.3335, 0.4999, 0.0562], ["Si", 0.5009, 0.8344, 0.0557], ["Si", 0.4993, 0.3324, 0.0559], ["Si", 0.6674, 0.6667, 0.0554], ["Si", 0.8336, 0.0016, 0.0559], ["Si", 0.6663, 0.1659, 0.0557], ["Si", 0.8335, 0.4994, 0.0558], ["Si", 0.999, 0.8325, 0.0559], ["Si", 0.0001, 0.3326, 0.0571], ["C", 0.1667, 0.5, 0.0703], ["C", 0.3333, 0.8333, 0.0703], ["C", 0.1667, 1.0, 0.0703], ["C", 0.3333, 0.3333, 0.0703], ["C", 0.5, 0.6667, 0.0703], ["C", 0.5, 0.1667, 0.0703], ["C", 0.6667, 0.5, 0.0703], ["C", 0.8333, 0.8333, 0.0703], ["C", 0.6667, 1.0, 0.0703], ["C", 0.8333, 0.3333, 0.0703], ["C", 0.0, 0.6667, 0.0703], ["C", 0.0, 0.1667, 0.0703], ["Si", 0.1667, 0.5, 0.1127], ["Si", 0.3333, 0.8333, 0.1127], ["Si", 0.1667, 1.0, 0.1127], ["Si", 0.3333, 0.3333, 0.1127], ["Si", 0.5, 0.6667, 0.1127], ["Si", 0.5, 0.1667, 0.1127], ["Si", 0.6667, 0.5, 0.1127], ["Si", 0.8333, 0.8333, 0.1127], ["Si", 0.6667, 1.0, 0.1127], ["Si", 0.8333, 0.3333, 0.1127], ["Si", 0.0, 0.6667, 0.1127], ["Si", 0.0, 0.1667, 0.1127], ["C", 0.1667, 0.6667, 0.1268], ["C", 0.3333, 0.0, 0.1268], ["C", 0.1667, 0.1667, 0.1268], ["C", 0.3333, 0.5, 0.1268], ["C", 0.5, 0.8333, 0.1268], ["C", 0.5, 0.3333, 0.1268], ["C", 0.6667, 0.6667, 0.1268], ["C", 0.8333, 0.0, 0.1268], ["C", 0.6667, 0.1667, 0.1268], ["C", 0.8333, 0.5, 0.1268], ["C", 0.0, 0.8333, 0.1268], ["C", 0.0, 0.3333, 0.1268], ["Si", 0.1667, 0.6667, 0.1691], ["Si", 0.3333, 0.0, 0.1691], ["Si", 0.1667, 0.1667, 0.1691], ["Si", 0.3333, 0.5, 0.1691], ["Si", 0.5, 0.8333, 0.1691], ["Si", 0.5, 0.3333, 0.1691], ["Si", 0.6667, 0.6667, 0.1691], ["Si", 0.8333, 0.0, 0.1691], ["Si", 0.6667, 0.1667, 0.1691], ["Si", 0.8333, 0.5, 0.1691], ["Si", 0.0, 0.8333, 0.1691], ["Si", 0.0, 0.3333, 0.1691], ["C", 1.0, 0.5, 0.183], ["C", 0.1667, 0.8333, 0.183], ["C", 0.0, 0.0, 0.183], ["C", 0.1667, 0.3333, 0.183], ["C", 0.3333, 0.6667, 0.183], ["C", 0.3333, 0.1667, 0.183], ["C", 0.5, 0.5, 0.183], ["C", 0.6667, 0.8333, 0.183], ["C", 0.5, 1.0, 0.183], ["C", 0.6667, 0.3333, 0.183], ["C", 0.8333, 0.6667, 0.183], ["C", 0.8333, 0.1667, 0.183], ["Si", 1.0, 0.5, 0.2254], ["Si", 0.1667, 0.8333, 0.2254], ["Si", 0.0, 0.0, 0.2254], ["Si", 0.1667, 0.3333, 0.2254], ["Si", 0.3333, 0.6667, 0.2254], ["Si", 0.3333, 0.1667, 0.2254], ["Si", 0.5, 0.5, 0.2254], ["Si", 0.6667, 0.8333, 0.2254], ["Si", 0.5, 1.0, 0.2254], ["Si", 0.6667, 0.3333, 0.2254], ["Si", 0.8333, 0.6667, 0.2254], ["Si", 0.8333, 0.1667, 0.2254], ["C", 0.1667, 0.6667, 0.2395], ["C", 0.3333, 0.0, 0.2395], ["C", 0.1667, 0.1667, 0.2395], ["C", 0.3333, 0.5, 0.2395], ["C", 0.5, 0.8333, 0.2395], ["C", 0.5, 0.3333, 0.2395], ["C", 0.6667, 0.6667, 0.2395], ["C", 0.8333, 0.0, 0.2395], ["C", 0.6667, 0.1667, 0.2395], ["C", 0.8333, 0.5, 0.2395], ["C", 0.0, 0.8333, 0.2395], ["C", 0.0, 0.3333, 0.2395], ["H", 0.1667, 0.6667, 0.2635], ["H", 0.3333, 0.0, 0.2635], ["H", 0.1667, 0.1667, 0.2635], ["H", 0.3333, 0.5, 0.2635], ["H", 0.5, 0.8333, 0.2635], ["H", 0.5, 0.3333, 0.2635], ["H", 0.6667, 0.6667, 0.2635], ["H", 0.8333, 0.0, 0.2635], ["H", 0.6667, 0.1667, 0.2635], ["H", 0.8333, 0.5, 0.2635], ["H", 0.0, 0.8333, 0.2635], ["H", 0.0, 0.3333, 0.2635], ["O", 0.1632, 0.1591, 0.8198], ["O", 0.6746, 0.1322, 0.8537], ["O", 0.5035, 0.8367, 0.703], ["O", 0.1808, 0.8215, 0.9651], ["Ge", 0.7755, 0.2069, 0.8205], ["O", 0.5, 0.4831, 0.9626], ["O", 0.8585, 0.1733, 0.6475], ["O", 0.0552, 0.507, 0.967], ["O", 0.4527, 0.8625, 0.9148], ["O", 0.4779, 0.3006, 0.6951], ["O", 0.6519, 0.3623, 0.6497], ["Be", 0.3328, 0.503, 0.6638], ["Be", 0.9597, 0.7517, 0.7636], ["O", 0.9788, 0.6644, 0.7888], ["Ge", 0.4774, 0.5065, 0.8017], ["Be", 0.4322, 0.2737, 0.7592], ["O", 0.9627, 0.6785, 0.8423], ["Be", 0.4499, 0.8168, 0.6705], ["O", 0.0375, 0.4466, 0.7796], ["Be", 0.1484, 0.6262, 0.8569], ["O", 0.6723, 0.1498, 0.917], ["O", 0.1674, 0.168, 0.9156], ["O", 0.0347, 0.9149, 0.8765], ["Be", 0.748, 0.1615, 0.8869], ["Be", 0.2856, 0.8155, 0.9014], ["Be", 0.7308, 0.8249, 0.8102], ["Be", 0.8218, 0.1742, 0.7091], ["Be", 0.5409, 0.2151, 0.7114], ["Be", 0.9051, 0.5645, 0.8694], ["Be", 0.5836, 0.4092, 0.9474], ["O", 0.9351, 0.1933, 0.8245], ["O", 0.8638, 0.8257, 0.8229], ["Be", 0.0355, 0.4888, 0.9079], ["Be", 0.7041, 0.5075, 0.8926], ["O", 0.2851, 0.1229, 0.9642], ["O", 0.3102, 0.4761, 0.6975], ["Be", 0.035, 0.3483, 0.9514], ["Be", 0.2213, 0.0609, 0.8306], ["O", 0.6946, 0.8538, 0.9627], ["O", 0.245, 0.7769, 0.727], ["Be", 0.7035, 0.5164, 0.7709], ["Be", 0.5438, 0.3884, 0.6667], ["O", 0.3655, 0.6675, 0.6509], ["O", 0.6392, 0.1377, 0.7913], ["O", 0.7071, 0.7413, 0.6992], ["O", 0.4811, 0.9007, 0.8253], ["O", 0.0953, 0.9103, 0.7522], ["Be", 0.7945, 0.9683, 0.8888], ["O", 0.1657, 0.1628, 0.6959], ["Be", 0.1329, 0.288, 0.9008], ["O", 0.7157, 0.9518, 0.7952], ["Be", 0.8236, 0.0161, 0.7654], ["O", 0.6871, 0.2075, 0.7129], ["Be", 0.738, 0.7471, 0.667], ["Be", 0.8228, 0.0229, 0.6629], ["Be", 0.915, 0.4847, 0.7863], ["O", 0.1678, 0.366, 0.649], ["O", 0.8332, 0.8869, 0.9122], ["Be", 0.3585, 0.69, 0.9302], ["O", 0.4502, 0.9536, 0.6509], ["O", 0.1959, 0.654, 0.8198], ["Be", 0.0479, 0.0167, 0.6826], ["O", 0.9939, 0.0055, 0.9629], ["Be", 0.0082, 0.8477, 0.8429], ["Be", 0.5512, 0.9553, 0.7933], ["Be", 0.7262, 0.4403, 0.8315], ["O", 0.4815, 0.8584, 0.7639], ["O", 0.7194, 0.8683, 0.7447], ["Be", 0.5994, 0.8147, 0.7706], ["Be", 0.9973, 0.3231, 0.7578], ["Be", 0.3232, 0.1786, 0.686], ["O", 0.2747, 0.7743, 0.8674], ["Be", 0.7493, 0.7466, 0.7318], ["Ge", 0.1828, 0.8924, 0.7198], ["O", 0.3251, 0.1345, 0.6496], ["O", 0.6389, 0.883, 0.874], ["Be", 0.4114, 0.8246, 0.7318], ["Be", 0.9076, 0.811, 0.898], ["Be", 0.8544, 0.6749, 0.8158], ["Be", 0.8391, 0.9121, 0.9464], ["O", 0.2971, 0.4745, 0.7877], ["O", 0.9864, 0.4736, 0.6493], ["Be", 0.8693, 0.5821, 0.9328], ["Be", 0.7686, 0.2885, 0.9398], ["O", 0.3294, 0.6761, 0.9645], ["Be", 0.2437, 0.3407, 0.7661], ["Be", 0.1735, 0.6664, 0.9541], ["Ge", 0.1521, 0.3218, 0.7049], ["Be", 0.0921, 0.7338, 0.8153], ["O", 0.8728, 0.4429, 0.9247], ["O", 0.841, 0.6496, 0.961], ["O", 0.8479, 0.7006, 0.6508], ["O", 0.1925, 0.6636, 0.9196], ["Be", 0.0072, 0.7828, 0.6649], ["Be", 0.6705, 0.8742, 0.709], ["Be", 0.3295, 0.7979, 0.8352], ["Be", 0.3203, 0.9851, 0.6619], ["O", 0.9834, 0.0629, 0.775], ["Be", 0.5296, 0.788, 0.8984], ["O", 0.1579, 0.903, 0.8227], ["Be", 0.1216, 0.0641, 0.7641], ["O", 0.1596, 0.8409, 0.6494], ["O", 0.7985, 0.0259, 0.6965], ["Be", 0.1504, 0.1515, 0.9514], ["O", 0.7325, 0.4505, 0.8648], ["O", 0.9823, 0.3035, 0.6958], ["O", 0.6542, 0.3281, 0.9621], ["O", 0.5052, 0.1919, 0.7467], ["O", 0.9775, 0.0039, 0.6513], ["O", 0.3216, 0.0285, 0.6973], ["O", 0.8639, 0.6505, 0.9005], ["O", 0.1451, 0.2947, 0.9657], ["O", 0.3028, 0.143, 0.8607], ["Be", 0.5103, 0.5452, 0.9288], ["Be", 0.542, 0.0138, 0.9308], ["Be", 0.0188, 0.125, 0.8068], ["O", 0.7797, 0.4173, 0.7627], ["O", 0.0758, 0.3711, 0.918], ["O", 0.8027, 0.6717, 0.7528], ["Ge", 0.6903, 0.2311, 0.7538], ["O", 0.5236, 0.4348, 0.769], ["O", 0.4768, 0.4805, 0.6503], ["O", 0.8308, 0.3893, 0.8179], ["O", 0.2694, 0.2091, 0.7623], ["O", 0.4597, 0.6389, 0.9141], ["Be", 0.9946, 0.2169, 0.8583], ["O", 0.1541, 0.2972, 0.8665], ["Be", 0.5867, 0.9599, 0.8516], ["O", 0.8592, 0.2292, 0.9631], ["O", 0.272, 0.9633, 0.914], ["Be", 0.2964, 0.9813, 0.9506], ["O", 0.5861, 0.4641, 0.9156], ["O", 0.4203, 0.4113, 0.8344], ["Be", 0.2663, 0.2817, 0.845], ["O", 0.8789, 0.1332, 0.8828], ["O", 0.7067, 0.5371, 0.8084], ["O", 0.128, 0.3236, 0.7437], ["Ge", 0.2029, 0.0538, 0.8922], ["Be", 0.9859, 0.3372, 0.6613], ["O", 0.8421, 0.1857, 0.7511], ["O", 0.5826, 0.6963, 0.7967], ["O", 0.694, 0.8526, 0.649], ["O", 0.4683, 0.0111, 0.9619], ["O", 0.0196, 0.5136, 0.8736], ["Be", 0.186, 0.5324, 0.7955], ["O", 0.0346, 0.8674, 0.6947]]}, "definitions": "The barrier for holes is the channel's valence edge less the insulator's, and that for electrons is the insulator's conduction edge less the channel's. By our own rule, the glass's valence edge passes over one filled level for every 20 anions, which in oxides usually puts it 0.2 to 0.7 eV under the highest, and with nitrogen can put it further. Its conduction edge passes over up to as many empty levels that are spread over fewer than ten atoms.", "run_times": ["r²SCAN and HSE06 on the channel's crystal (8 atoms): 8 s on 16 vCPUs (Intel Xeon).", "melt, quench and vibrations of the glass with PET-MAD, 6 runs (145 atoms): 3,187 to 4,800 s each on 4 vCPUs (AMD EPYC).", "r²SCAN relaxation of the glass in the DFT code, 6 runs (145 atoms): 124 to 585 s each on 16 vCPUs (AMD EPYC, Intel Xeon).", "levels of the glass in the DFT code, once with HSE06 and twice with dielectric-dependent PBE0, 6 runs (145 atoms): 192 to 377 s each on 16 vCPUs (AMD EPYC, Intel Xeon).", "melt and quench of the insulator on the channel with PET-MAD, 10 runs (314 atoms): 1,521 to 2,587 s each on 16 vCPUs (AMD EPYC).", "r²SCAN relaxation of the stack in the DFT code, 10 runs (410 atoms): 165 to 643 s each on 16 vCPUs (AMD EPYC, Intel Xeon)."]}